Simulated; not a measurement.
{"formula": "KYGa2I6", "space_group": "R3", "property": "electric field gradients and quadrupole couplings", "method": {"name": "r²SCAN+rVV10", "program": "dft", "known_error": "In our tests on 74 crystals, 83 quadrupole couplings of various elements lay typically 10% from the measured ones, and within 25% four times in five, though small ones can be far off."}, "notes": ["The gradients are for atoms at rest. Vzz is the tensor's principal value of largest size. A coupling is the size of eQVzz/h, for the isotope's tabulated quadrupole moment Q (Stone, IAEA, INDC(NDS)-0833, 2021). A site's number counts its element's sites in the structure's order.", "Spin–orbit coupling is left out, which can move the gradients at and beside I. In our tests it moved some heavy elements' by next to nothing, and Bi's in Bi₂Se₃ by over half.", "The remaining notes are on the crystal's structure and ground state.", "The gap of a halide in r²SCAN+rVV10 is typically 25 to 35% too narrow, by our tests."], "structure": {"cell": {"a": 8.061, "c": 22.074}, "sites": [["K", "3a", 0, 0, 0], ["Y", "3a", 0, 0, 0.492], ["Ga", "3a", 0, 0, 0.3072], ["Ga", "3a", 0, 0, 0.8171], ["I", "9b", 0.005, 0.3152, 0.5667], ["I", "9b", 0.0312, 0.7175, 0.407]], "relaxed_in": "r²SCAN+rVV10", "starting_structure": "a calculated one from the Alexandria database"}, "values": {"sites": {"K": {"Vzz_1e21_V_per_m2": 0.2, "asymmetry": 0.0, "isotope": "39K", "quadrupole_coupling_size_MHz": 0.292, "highest_NQR_line_MHz": 0.146}, "Y": {"Vzz_1e21_V_per_m2": -0.2, "asymmetry": 0.0}, "Ga1": {"Vzz_1e21_V_per_m2": -0.21, "asymmetry": 0.0, "isotope": "69Ga", "quadrupole_coupling_size_MHz": 0.866, "highest_NQR_line_MHz": 0.433}, "Ga2": {"Vzz_1e21_V_per_m2": 0.047, "asymmetry": 0.0, "isotope": "69Ga", "quadrupole_coupling_size_MHz": 0.196, "highest_NQR_line_MHz": 0.098}, "I1": {"Vzz_1e21_V_per_m2": -15.3, "asymmetry": 0.78, "Vzz_axis": "at 89° to its shortest bond (to Y)", "isotope": "127I", "quadrupole_coupling_size_MHz": 255, "highest_NQR_line_MHz": 69.9}, "I2": {"Vzz_1e21_V_per_m2": -15.5, "asymmetry": 0.4, "Vzz_axis": "at 85° to its shortest bond (to Y)", "isotope": "127I", "quadrupole_coupling_size_MHz": 258, "highest_NQR_line_MHz": 75.3}}}, "ground_state": {"method": "r²SCAN+rVV10", "program": "dft", "energy_above_hull_meV_per_atom": 100, "magnetic_order": "none"}, "notes_on_the_results": {"notes": ["By Löwdin's projections, I1's p orbital along the axis of Vzz holds 1.87 electrons, and the two across it 1.73 each on average; I2's p orbital along the axis of Vzz holds 1.87 electrons, and the two across it 1.73 each on average. These counts move charge from anions to cations, so they compare only between sites with like neighbours, and to about 0.03 electron. In our tests an imbalance of under 0.2 electron followed the gradient poorly."]}, "run_times": {"this_property": ["r²SCAN+rVV10 single point with electric field gradients (10 atoms, 100 k-points): 42 s on 4 vCPUs (Intel Xeon).", "r²SCAN+rVV10 single point (10 atoms, 100 k-points): 49 s on 4 vCPUs (Intel Xeon).", "Together these used 6.1 vCPU-minutes."]}}